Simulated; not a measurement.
{"formula": "Sr5C4S", "space_group": "Cm", "property": "Bader charges", "method": {"name": "r²SCAN+rVV10, with Bader's analysis of the density", "program": "our DFT code", "known_error": "In our tests on over 100 crystals, our DFT code's and VASP's mean charges of an element differed by 0.01 e in the median, and by about 0.3 e at most, in perchlorates, where our DFT code's match a calculation with all the electrons."}, "notes": ["Sites are numbered by element in the order of the structure's list, and are given only where an element's atoms differ by 0.05 e or more.", "A Bader charge is not an oxidation state: in a salt it's usually smaller, and in an alloy it also counts how the atoms share the space.", "Our own script averages the atoms' charges, and gives any maximum of the density on a bond between two like atoms of a non-metal or metalloid to those atoms."], "caution": "Some of these results are doubtful; see the notes after them.", "values": {"mean_charges_e": null}, "structure": {"cell": {"a": 22.274, "b": 5.78, "c": 4.322, "beta": 95.74}, "sites": [["Sr", "2a", 0, 0, 0], ["Sr", "2a", 0.1889, 0, 0.2545], ["Sr", "2a", 0.4003, 0, 0.4673], ["Sr", "2a", 0.5945, 0, 0.61], ["Sr", "2a", 0.7873, 0, 0.881], ["C", "2a", 0.0744, 0, 0.5109], ["C", "2a", 0.1145, 0, 0.7404], ["C", "2a", 0.6725, 0, 0.13], ["C", "2a", 0.712, 0, 0.3627], ["S", "2a", 0.4919, 0, 0.0216]], "relaxed_in": "r²SCAN+rVV10", "starting_structure": "a calculated one from the Open Quantum Materials Database"}, "ground_state": {"method": "r²SCAN+rVV10", "program": "our DFT code", "energy_above_hull_meV_per_atom": 73, "magnetic_order": "ferromagnetic", "kind_of_order_is_decided_in_this_method": false}, "notes_on_the_results": {"notes": ["A run for this analysis departs from the ground state's: a moment differs by 0.83 μB. So one of the two isn't converged, or they are in different states. For that reason its figures, which follow, don't count as the crystal's values.", "Bader charges, in e, as each element's mean: Sr +1.19, C −0.91 and S −1.60.", "The density has maxima away from the nuclei, whose 0.72 electrons per formula unit belong to no atom.", "Where an element's atoms differ, their charges by site are: Sr1 +1.40, Sr2 +1.41, Sr3 +0.56, Sr4 +1.52, Sr5 +1.06, C1 −0.91, C2 −0.89, C3 −0.85 and C4 −0.98.", "The atoms' regions have mean volumes, in Å³, of: Sr 28.6, C 19.4 and S 36.9. They leave out 7% of the cell, where the density is under 0.001 electrons per bohr³ or belongs to no atom.", "The remaining notes are on the crystal's structure and ground state.", "The magnetic order is undecided, since no order with opposed spins was tried. DFT often gives a metal weak moments that the real one lacks, so this one's may not be real."]}, "run_times": {"this_property": ["Our DFT code, r²SCAN+rVV10 single point with Bader charges (10 atoms, 336 k-points, spin-polarised): 3.1 min on 16 vCPUs (AMD EPYC)."]}}